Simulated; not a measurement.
{"formula": "UNpO4", "space_group": "R-3m", "property": "effective masses", "method": {"name": "r²SCAN+U without spin–orbit coupling or phonons, as the bare bands' conductivity masses, averaged over each edge's carriers at 300 K", "program": "The DFT code and BoltzTraP2 26.3.1"}, "notes": ["A carrier's mass is the harmonic mean over directions.", "The distance to the next band is the least at one k-point, among the states within 0.1 eV of the edge.", "The masses are averaged over magnetic domains.", "A density-of-states mass is that of one band with both spins which would hold as many carriers.", "The moments are held in their order, which a real crystal may have lost at 300 K. Another order, even of nearly the same energy, can halve or double a heavy mass.", "These masses can depend strongly on the U, and with the same U two codes differed by a quarter in one of our tests. Real carriers in such a crystal may hop as small polarons, which are left out.", "In reality an actinide's 5f bands are much changed by spin–orbit coupling and by correlation, which are left out, so the figures for any edge that is made of them are only a rough guide.", "Coordinates of k are in the reciprocal axes of the conventional cell.", "The remaining notes are on the crystal's structure and ground state.", "A partly filled 5f shell has several states in r²SCAN, and a calculation can end in one that is up to 0.1 eV per atom above the lowest, with another gap and another ranking of the magnetic orders.", "The ground state's moments on uranium and neptunium are the spins alone, without the orbital moments that spin–orbit coupling brings. The real moments on uranium and neptunium, and their order, may be quite different, or they may vanish.", "An order of f orbitals can distort a crystal far more here than it really does.", "r²SCAN puts the filled 5f levels of neptunium too high and the empty ones too low, so the real gap may be much wider than r²SCAN's, as it was by 1.5 to 2 eV in our tests of three dioxides.", "r²SCAN+U can choose the wrong magnetic order, or give one to a crystal that really has none."], "caution": "Some of these results are doubtful; see the notes after them.", "values": {"electron_mass_mₑ": 4.0, "electron_masses_by_direction_mₑ": {"in the ab plane": 3.0, "along c": 11}, "electron_density_of_states_mass_mₑ": 5.1, "effective_density_of_conduction_states_at_300_K_per_cm3": 2.9e+20, "conduction_bottom_at": "zone-boundary point k = (0.5, 0, 0.5)", "distance_to_the_next_conduction_band_of_its_spin_eV": 0.08, "distance_to_the_conduction_bottom_of_the_other_spin_eV": 0.89, "hole_mass_mₑ": 5.4, "hole_masses_by_direction_mₑ": {"in the ab plane": 3.9, "along c": 25}, "hole_density_of_states_mass_mₑ": 7.0, "effective_density_of_valence_states_at_300_K_per_cm3": 4.7e+20, "valence_top_at": "near k = (0.19, 0.2, 1.46)", "distance_to_the_next_valence_band_of_its_spin_eV": 0.12, "distance_to_the_valence_top_of_the_other_spin_eV": 2.49}, "structure": {"cell": {"a": 3.844, "c": 19.013}, "sites": [["U", "3a", 0, 0, 0], ["Np", "3b", 0, 0, 0.5], ["O", "6c", 0, 0, 0.1254], ["O", "6c", 0, 0, 0.3752]], "relaxed_in": "r²SCAN+U (U = 1 eV on uranium)", "starting_structure": "a calculated one from the Alexandria database"}, "ground_state": {"method": "r²SCAN+U", "program": "dft", "energy_above_hull_meV_per_atom": 7, "magnetic_order": "ferromagnetic"}, "notes_on_the_results": {"notes": ["HSE06 puts the conduction bottom at zone-boundary point k = (0, 0.5, 1), so the electrons' masses may differ from these.", "HSE06 puts the valence top at zone-boundary point k = (0, 0.5, 1), so the holes' masses may differ from these.", "The gap of these bands, 0.66 eV, is well under HSE06's, 1.89, so their edges may be other states than the real ones, or have other shapes.", "The remaining notes are on the crystal's structure and ground state.", "An order of the f orbitals strains the crystal by up to 1.2% and shifts atoms by up to 0.02 Å, which is averaged out in the structure that is given."], "on_the_method": {"known_error": "We have no test on magnets or on bands as narrow as its electrons' and holes', whose masses depend strongly on the functional and the U, and whose real carriers often hop as small polarons."}}, "run_times": {"this_property": ["r²SCAN+U single point with band energies, 5 runs (6 atoms, 480 k-points, spin-polarised): from 16 s (bands at 320 k-points) to 44 s (bands at 300 k-points) on 16 vCPUs, summing to 2.8 min.", "r²SCAN+U single point with band energies (6 atoms, 480 k-points, bands at 1 k-point, spin-polarised): 2.1 min on 4 vCPUs (Intel Xeon).", "BoltzTraP2, band interpolation and Boltzmann transport (6 atoms, 7 bands, 702 irreducible k-points): 17 s on 4 vCPUs (AMD EPYC).", "Together these used 54 vCPU-minutes."]}}